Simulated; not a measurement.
{"what": "The passage of one Pd atom through graphene with a six-atom hole (one ring) whose 6 rim atoms each carry one F.", "series": ["Metals through graphene with a six-atom hole (one ring) whose 6 rim atoms each carry one F (the metal changes)", "Pd through openings in graphene (the opening changes)"], "method": "Plane-wave PAW DFT in our DFT code, with a smooth cutoff about 570 eV, Gaussian smearing of 0.05 eV, a dipole correction and a search for lower electronic states at each minimum and top. Structures, and every value that names no other method, are from r²SCAN+rVV10 on a shifted 2×2 k-mesh, at its own lattice constant. The values of HSE06+rVV10, rev-vdW-DF2, RPBE are single points at those structures, and not their own minima or saddles. HSE06's rVV10 has our DFT code's own fitted damping. RPBE has no dispersion. Each value under energies includes the change that r²SCAN+rVV10 gave on a shifted 4×4 k-mesh. The periodic cell is neutral, with one guest, and the sheet free-standing, with no substrate, metal film or field. Energies are static, with no zero-point or thermal terms, and with collinear spin and no spin–orbit coupling.", "search": "The learned potential PET-MAD-S 1.6 proposed the structures: it dropped the atom on up to ten spots of each face (or of one, where they're alike) and put it at 16 random places in the sheet, all within 2.3 Å of the defect's middle, and relaxed 6 ways through, of which 1 had its minima relaxed in DFT. The minima and tops given here were then relaxed in r²SCAN+rVV10, with every atom free and the cell fixed, the tops by a climbing elastic band. The atom was also dropped into the widest channel in r²SCAN+rVV10 itself. The path is the lowest over all those hops, which may be joined through copies by symmetry. Hops that looked far lower than the highest weren't climbed. No path was tried on which the atom stays behind in place of one of the sheet's, so a lower route may exist.", "lab_check": "The barriers are unchecked, as we found no measured one for a metal's passage through a known opening. Against related measurements, mostly on supported sheets or bulk crystals, r²SCAN+rVV10 missed two of our marks. Taking a top under the free atom's energy plus 0.3 eV as passable, it gave 4 of 5 reported outcomes (3 of them inferred with DFT's help), but not the only one that was blocked, Au at bilayer silica. For K on graphene it gave a binding 46% (0.46 eV) stronger, and a height just over 7% lower, than those on graphite, against marks of 25% and 7%. It met our marks on 6 bond lengths in graphene's holes (1.2% off on average; 4 are EXAFS fits of N-doped carbon powders) and on adatoms' sites and magnetism (5 of 6 right, but not Co's site).", "known_errors": "The search can miss a lower path or minimum. A second one, with other random starts and twice the effort, moved 5 of 58 random cases' barriers by over 0.1 eV: one down by 0.4 eV (53%), and four up by 8 to 14%. Another learned potential led DFT to a barrier over 0.1 eV lower in 2 of 27 (by 4 to 5%), and to such a deeper minimum in 1 of 28 (by 7% of its binding). Cells about twice as large moved 10 barriers by 0.05 eV on average (1.5% of their mean, but 45% of the smallest), and their binding energies by up to 7%, though the cases that depend most on the k-mesh weren't among them. In 4 cases VASP, on the same structures, differed by up to 0.02 eV in the barrier (at most 8%) and up to 0.13 eV in the binding energy (29% of that one).", "definitions": "A minimum counts if the guest has pulled none of the sheet's atoms from its place and lies within 3.1 Å of the defect's axis, or else only where no other was found. A landing is the lowest such one that an atom dropped from that side relaxed into, which can lie within the sheet, or at which the proposed paths stopped at over 0.5 Å from the middle on that side, if the way from there has the same top. A barrier is the path's top over that landing, so it leaves out the energy to get away again afterwards. The binding energy is the free atom's and the empty sheet's, less that of the deepest minimum that counts, which needn't lie on the path. A height is over the sheet's middle plane, as that lies about the atom. The solid metal is fcc Pd.", "empty_sheet": {"cell": "C66F6", "unstrained_lattice_constant_A": 2.455, "faces_are_alike": true, "widest_straight_channel_radius_to_the_nuclei_A": 1.74, "buckling_A": 0.48, "cell_moment_muB": {"r²SCAN+rVV10": 0.0, "HSE06+rVV10": 0.0, "rev-vdW-DF2": 0.0, "RPBE": 0.0}, "work_function_of_the_upper_face_eV": 4.32, "about": "This is the lowest form that was found from starts near the plain cut. One whose atoms have hopped to other sites could be lower.", "largest_move_as_the_opening_relaxed_A": 0.26}, "free_atom_moment_muB": {"r²SCAN+rVV10": 0.0, "HSE06+rVV10": 0.0, "rev-vdW-DF2": 0.0, "RPBE": 0.0}, "energies": {"barrier_from_above_eV": {"r²SCAN+rVV10": 1.98, "HSE06+rVV10": 2.29, "rev-vdW-DF2": 1.86, "RPBE": 1.86}, "binding_energy_eV": {"r²SCAN+rVV10": 1.83, "HSE06+rVV10": 1.43, "rev-vdW-DF2": 1.56, "RPBE": 0.86}, "top_over_the_free_atom_eV": {"r²SCAN+rVV10": 0.15, "HSE06+rVV10": 0.87, "rev-vdW-DF2": 0.3, "RPBE": 1.0}, "deepest_minimum_over_the_solid_metal_eV": {"r²SCAN+rVV10": 2.61}, "top_over_the_solid_metal_eV": {"r²SCAN+rVV10": 4.59}, "deepest_minimum_over_an_adatom_on_the_perfect_sheet_eV": {"r²SCAN+rVV10": -0.31, "HSE06+rVV10": -0.24, "rev-vdW-DF2": -0.25, "RPBE": -0.2}, "top_over_an_adatom_on_the_perfect_sheet_eV": {"r²SCAN+rVV10": 1.67, "HSE06+rVV10": 2.05, "rev-vdW-DF2": 1.6, "RPBE": 1.65}}, "agreement": {"barrier_from_above": "The 4 functionals span 0.43 eV (22% of r²SCAN+rVV10's value), and agree on the sign.", "binding_energy": "The 4 functionals span 0.97 eV (53% of r²SCAN+rVV10's value), and agree on the sign.", "top_over_the_free_atom": "The 4 functionals span 0.85 eV (567% of r²SCAN+rVV10's value), and agree on the sign."}, "rates": {"about": "log₁₀ of the passages a second of an atom at the upper landing, by Arrhenius's law with an assumed, and not calculated, attempt frequency of 10¹³ per second. It leaves out getting away on the far side, and the atom's leaving by easier ways.", "at_100_C": {"r²SCAN+rVV10": -13.7, "HSE06+rVV10": -17.9, "rev-vdW-DF2": -12.1, "RPBE": -12.1, "spread_in_decades": 5.8}, "at_400_C": {"r²SCAN+rVV10": -1.8, "HSE06+rVV10": -4.1, "rev-vdW-DF2": -0.9, "RPBE": -0.9, "spread_in_decades": 3.2}}, "landing_from_above": {"height_A": 1.95, "nearest_neighbours_A": {"C": [2.04, 2.34, 2.34]}, "guest_hirshfeld_moment_muB": 0.0, "guest_bader_charge_e": 0.26, "largest_move_of_a_sheet_atom_A": 0.28, "cell_moment_muB": {"r²SCAN+rVV10": 0.0, "HSE06+rVV10": 0.0, "rev-vdW-DF2": 0.0, "RPBE": 0.0}, "work_function_of_the_upper_face_eV": 3.94}, "top_of_the_path": {"height_A": 1.31, "nearest_neighbours_A": {"C": [1.99, 2.31]}, "guest_hirshfeld_moment_muB": 0.0, "guest_bader_charge_e": 0.46, "largest_move_of_a_sheet_atom_A": 1.66, "cell_moment_muB": {"r²SCAN+rVV10": 0.0, "HSE06+rVV10": 0.0, "rev-vdW-DF2": 0.0, "RPBE": 0.0}, "work_function_of_the_upper_face_eV": 4.31, "energy_of_bending_the_sheet_alone_eV": 2.99}, "path": {"about": "From above to below, in r²SCAN+rVV10, without the finer mesh. Energies count from the landing from above, and the images' include the smearing's entropy.", "steps": [{"minimum_eV": 0.0, "height_A": 1.95, "nearest_neighbours_A": {"C": [2.04, 2.34, 2.34]}}, {"hop": "climbed", "top_eV": 1.99, "images_height_A": [1.95, 1.86, 1.31, 0.38, 0.44, 0.46, 0.01], "images_eV": [0.0, 0.38, 1.99, 1.23, 1.43, 0.62, 1.2], "images_cell_moment_muB": [0, 0, 0, 0, 0, 0, 0], "its_dips_relaxed": [{"minimum_eV": 1.2, "height_A": -0.05, "nearest_neighbours_A": {"C": [1.99, 1.99]}}, {"minimum_eV": 0.14, "height_A": 0.93, "nearest_neighbours_A": {"C": [1.91], "F": [1.91, 2.16]}}]}, {"minimum_eV": 1.2, "height_A": 0.01, "nearest_neighbours_A": {"C": [1.99, 1.99]}}, {"hop": "climbed", "top_eV": 1.99, "images_height_A": [0.01, -0.37, -0.75, -1.31, -1.76, -1.93, -1.95], "images_eV": [1.2, 1.22, 1.46, 1.99, 0.96, 0.11, 0.0], "images_cell_moment_muB": [0, 0, 0, 0, 0, 0, 0]}, {"minimum_eV": 0.0, "height_A": -1.95, "nearest_neighbours_A": {"C": [2.04, 2.34, 2.34]}}], "crosses_this_far_from_the_axis_A": 1.0}, "structures": {"about": "Cartesian positions in Å, from r²SCAN+rVV10, of the guest and of 24 of the sheet's atoms about its way.", "cell": [[14.728, 0.0, 0.0], [-7.364, 12.755, 0.0], [0.0, 0.0, 14.0]], "empty": ["C -1.23 3.56 0.01", "C 0.00 2.94 0.24", "C 2.47 -2.84 0.01", "C 2.54 -1.47 0.24", "C 2.54 1.47 -0.24", "C 3.69 0.72 -0.01", "C 1.23 3.56 0.01", "C 2.47 2.84 -0.01", "C 3.69 -0.72 0.01", "C 4.92 1.42 0.11", "C 3.69 3.55 0.11", "C -2.47 -2.84 0.01", "C -1.23 -3.56 -0.01", "C -2.54 -1.47 0.24", "C -2.54 1.47 -0.24", "C -2.47 2.84 -0.01", "C 0.00 -2.94 -0.24", "C 1.23 -3.56 -0.01", "F -1.50 -0.87 0.82", "F -1.50 0.87 -0.82", "F 0.00 1.74 0.82", "F 1.50 0.87 -0.82", "F 1.50 -0.87 0.82", "F 0.00 -1.74 -0.82"], "landing_from_above": ["Pd 2.44 1.40 2.07", "C -1.23 3.57 0.00", "C -0.02 2.95 0.29", "C 2.47 -2.85 0.00", "C 2.54 -1.50 0.29", "C 2.49 1.44 0.03", "C 3.70 0.70 0.23", "C 1.21 3.57 0.14", "C 2.46 2.85 0.23", "C 3.70 -0.73 0.14", "C 4.93 1.42 0.21", "C 3.69 3.56 0.21", "C -2.46 -2.84 -0.04", "C -1.22 -3.56 -0.06", "C -2.54 -1.47 0.19", "C -2.54 1.47 -0.29", "C -2.47 2.84 -0.06", "C 0.01 -2.94 -0.29", "C 1.23 -3.56 -0.06", "F -1.50 -0.87 0.77", "F -1.49 0.88 -0.85", "F -0.07 1.74 0.87", "F 1.53 0.88 -0.73", "F 1.47 -0.93 0.87", "F 0.01 -1.73 -0.85"], "top_of_the_path": ["Pd 1.54 0.42 1.42", "C -1.25 3.57 -0.26", "C -0.04 2.95 -0.01", "C 2.48 -2.84 0.22", "C 2.60 -1.50 0.71", "C 2.47 1.38 -0.05", "C 3.71 0.69 0.23", "C 1.21 3.56 -0.08", "C 2.44 2.83 0.03", "C 3.74 -0.73 0.32", "C 4.92 1.42 0.20", "C 3.66 3.54 0.13", "C -2.47 -2.80 0.13", "C -1.22 -3.52 0.17", "C -2.59 -1.42 0.31", "C -2.58 1.46 -0.46", "C -2.49 2.84 -0.28", "C 0.02 -2.90 0.08", "C 1.24 -3.55 0.20", "F -1.63 -0.74 0.95", "F -1.58 0.80 -1.04", "F -0.14 1.70 0.49", "F 1.75 0.90 -1.15", "F 2.22 -1.56 2.15", "F 0.08 -1.61 -0.28"]}, "run_times": ["relaxation with r²SCAN+rVV10 in our DFT code (2 atoms): 4 s on 8 vCPUs (AMD EPYC).", "starting structures, relaxed by the learned potential PET-MAD-S 1.6 (72 atoms): 56 s on 4 vCPUs (AMD EPYC).", "r²SCAN+rVV10 relaxations in our DFT code, with searches for lower electronic states, 19 runs (72 to 73 atoms): 156 to 497 s each on 16 vCPUs (AMD EPYC, Intel Xeon).", "a search for resting places and paths, by the learned potential PET-MAD-S 1.6 (73 atoms): 1,650 s on 8 vCPUs (AMD EPYC).", "r²SCAN+rVV10 climbing elastic band in our DFT code, with a search for lower electronic states at its top, 2 runs (73 atoms): 827 to 949 s each on 16 vCPUs (AMD EPYC).", "single points in our DFT code, with searches for lower electronic states, by r²SCAN+rVV10, rev-vdW-DF2, RPBE, 4 runs (1 to 73 atoms): 215 to 735 s each on 16 vCPUs (AMD EPYC).", "HSE06+rVV10 single point in our DFT code, started from r²SCAN+rVV10's, with searches for lower electronic states, 3 runs (1 to 73 atoms): 27 to 34 s each on one H200.", "single points in our DFT code, with searches for lower electronic states, by r²SCAN+rVV10 (72 atoms): 152 s on 16 vCPUs (AMD EPYC).", "HSE06+rVV10 single point in our DFT code, started from r²SCAN+rVV10's, with searches for lower electronic states (72 atoms): 44 s on one H100.", "r²SCAN+rVV10 relaxation of the solid metal in our DFT code (1 atoms): 14 s on 8 vCPUs (AMD EPYC)."]}